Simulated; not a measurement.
{"formula": "NiSeO4·H2O", "space_group": "C2/c", "property": "effective masses", "method": {"name": "r²SCAN+U without spin–orbit coupling or phonons, as the bare bands' conductivity masses, averaged over each edge's carriers at 300 K", "program": "The DFT code and BoltzTraP2 26.3.1"}, "notes": ["A carrier's mass is the harmonic mean over directions.", "The distance to the next band is the least at one k-point, among the states within 0.1 eV of the edge.", "The moments are held in their order, which a real crystal may have lost at 300 K. Another order, even of nearly the same energy, can halve or double a heavy mass.", "These masses can depend strongly on the U, and with the same U two codes differed by a quarter in one of our tests. Real carriers in such a crystal may hop as small polarons, which are left out.", "The remaining notes are on the crystal's structure and ground state.", "In our tests on oxides of divalent Mn or Ni, the gap in r²SCAN with a U was mostly too narrow, by up to 1.8 eV.", "r²SCAN+U can choose the wrong magnetic order, or give one to a crystal that really has none."], "caution": "Some of these results are doubtful; see the notes after them.", "values": {"electron_mass_mₑ": 0.56, "electron_masses_by_direction_mₑ": {"at 13° from the normal to the bc plane": 0.5, "along b": 0.55, "at 13° from c": 0.65}, "electron_density_of_states_mass_mₑ": 0.55, "effective_density_of_conduction_states_at_300_K_per_cm3": 1e+19, "distance_to_the_next_conduction_band_of_its_spin_eV": 0.37, "hole_mass_mₑ": 4.6, "hole_masses_by_direction_mₑ": {"along [101]": 3.0, "along b": 3.5, "at 6° from [10−1]": 26}, "hole_density_of_states_mass_mₑ": 5.4, "effective_density_of_valence_states_at_300_K_per_cm3": 3.1e+20, "distance_to_the_next_valence_band_of_its_spin_eV": 0.14}, "structure": {"cell": {"a": 6.925, "b": 8.039, "c": 7.558, "beta": 117.49}, "sites": [["Ni", "4a", 0, 0, 0], ["H", "8f", 0.1295, 0.1973, 0.2995], ["Se", "4e", 0, 0.6656, 0.25], ["O", "4e", 0, 0.1237, 0.25], ["O", "8f", 0.1229, 0.2165, 0.6523], ["O", "8f", 0.1851, 0.4489, 0.9256]], "relaxed_in": "r²SCAN+U (U = 2.4 eV on Ni)", "starting_structure": "a calculated one from the Materials Project"}, "ground_state": {"method": "r²SCAN+U", "program": "dft", "energy_above_hull_meV_per_atom": 0, "magnetic_order": "antiferromagnetic"}, "notes_on_the_results": {"notes": ["HSE06 puts a band edge in another valley, so the masses may differ from these.", "The magnetic cell is twice as large as the crystal's primitive cell. That folds the bands, so the next band can be the same one, brought from another wavevector.", "The remaining notes are on the crystal's structure and ground state.", "Learned potentials relaxed some other structures of this formula and put them higher, and DFT didn't calculate them, so one may still be lower."], "on_the_method": {"known_error": "We have no test on magnets or on bands as narrow as its holes', whose masses depend strongly on the functional and the U, and whose real carriers often hop as small polarons."}}, "run_times": {"this_property": ["r²SCAN+U single point with band energies, 5 runs (36 atoms, 120 k-points, spin-polarised): from 35 s (bands at 52 k-points) to 97 s (bands at 320 k-points) on 16 vCPUs (AMD EPYC), summing to 5.8 min.", "BoltzTraP2, band interpolation and Boltzmann transport (36 atoms, 16 bands, 556 irreducible k-points): 7 s on 4 vCPUs (AMD EPYC).", "Together these used 94 vCPU-minutes."]}}